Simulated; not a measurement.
{"formula": "RbNTeO3F4", "space_group": "P-1", "property": "refractive index and optical absorption", "method": {"name": "r²SCAN by independent particles, moved to HSE06's gap, without excitons, local fields, phonons or spin–orbit coupling", "program": "dft", "known_error": "In our tests on 54 crystals with direct gaps over 1.2 eV, it missed the refractive index measured below the gap by 3% on average, while Abbe numbers were about a quarter too high, and absorption near the edge was often only half the measured."}, "notes": ["Local fields, which are strong in a molecule or a molecular ion, would lower the index most along its bonds, and can halve the birefringence. If p, d or f levels of Te form a band edge, spin–orbit coupling mixes them, which can brighten a weak or forbidden transition, though not one that parity forbids, and can shrink the spread between polarisations.", "The nitrate ion also absorbs light near 4.1 eV, by an excitation within the ion, which a band gap leaves out (in water at 303 nm: Holliman et al., 2017, Sci. Rep. 7, 11105).", "Coordinates of k are in the reciprocal axes of the conventional cell.", "The remaining notes are on the crystal's structure and ground state.", "The gap in r²SCAN is typically 20 to 30% too narrow, by our tests."], "values": {"refractive_index_at_long_wavelengths": 1.61, "electronic_permittivity": 2.58, "refractive_index_at_589_nm": 1.63, "refractive_index_at_589_nm_by_polarisation": {"at 43° from b": 1.58, "at 10° from c": 1.6, "at 11° from a": 1.7}, "birefringence_at_long_wavelengths": 0.117, "birefringence_at_589_nm": 0.129, "abbe_number": 40, "onset_of_direct_absorption_at_1_per_μm_eV": 5.49, "onset_above_band_gap_eV": 0.07, "onset_of_direct_absorption_at_10_per_μm_eV": 6.23, "direct_absorption_at_589_nm_per_μm": 0, "efficiency_of_an_ideal_solar_cell_0.5_μm_thick_by_direct_absorption_percent": 0.0}, "structure": {"cell": {"a": 8.411, "b": 8.423, "c": 10.236, "alpha": 71.09, "beta": 87.84, "gamma": 66.84}, "sites": [["Rb", "2i", 0.109, 0.2842, 0.3611], ["Rb", "2i", 0.363, 0.7628, 0.7369], ["N", "2i", -0.0012, 0.8129, 0.9841], ["N", "2i", 0.4987, 0.1696, 0.6356], ["Te", "2i", 0.1843, 0.7474, 0.3316], ["Te", "2i", 0.3249, 0.2759, 0.956], ["O", "2i", 0.0111, 0.7219, 0.1092], ["O", "2i", 0.1047, 0.8747, 0.9328], ["O", "2i", 0.135, 0.1558, 0.0942], ["O", "2i", 0.384, 0.1275, 0.6071], ["O", "2i", 0.3459, 0.9081, 0.3936], ["O", "2i", 0.4732, 0.2872, 0.6923], ["F", "2i", -0.0099, 0.3479, 0.6226], ["F", "2i", 0.0037, 0.9519, 0.3788], ["F", "2i", 0.1711, 0.5345, 0.8505], ["F", "2i", 0.2452, 0.6513, 0.5253], ["F", "2i", 0.2798, 0.3728, 0.1028], ["F", "2i", 0.3278, 0.4876, 0.3496], ["F", "2i", 0.4972, 0.6328, 0.0731], ["F", "2i", 0.5008, 0.0709, 0.104]], "relaxed_in": "r²SCAN", "starting_structure": "a calculated one from the Materials Project"}, "ground_state": {"method": "r²SCAN", "program": "dft", "energy_above_hull_meV_per_atom": 0, "magnetic_order": "none"}, "notes_on_the_results": {"notes": ["Every transition is moved up by 1.36 eV, which makes the least direct gap 5.43 eV, as in HSE06. That is also its band gap, to within 0.02 eV.", "The transition across r²SCAN's least direct gap, at the zone-boundary point k = (0.5, 0.5, 0), is weak: its Kane energy 2|p|²/m is 0.04 eV, as a mean over polarisations. The first transition at that point whose mean Kane energy is 1 eV or more lies 1.37 eV higher.", "Some polarisation reaches 1 per μm at 5.44 eV, and at 5.65 eV all of them do, a spread of 0.21 eV. The first polarisation lies at 31° from a and the last nearly perpendicular to the ac plane, 67° apart.", "Up to 12 eV, the mean ε₂, smoothed by 0.1 eV, has 5 peaks, of which the lowest in energy and the most prominent are 0.29 at 5.7 eV, 5.0 at 7.0 eV, 2.6 at 8.7 eV and 1.5 at 10.7 eV.", "The onsets share the error of HSE06's gap. In our tests on crystals other than halides to which it gave 4 to 6 eV, HSE06 missed 14 measured band gaps by 0.4 eV on average, nearly always too narrow, and 28 edges of absorption by as much, either way."]}, "run_times": {"this_property": ["HSE06 single point with band energies (40 atoms, 12 k-points, bands at 8 k-points): 42 s on 32 vCPUs (AMD EPYC).", "r²SCAN single point with independent-particle optics (40 atoms, 36 k-points, 281 bands, k·p interpolation between the k-points): 63 s on 16 vCPUs (AMD EPYC).", "r²SCAN single point with independent-particle optics (40 atoms, 36 k-points, 1 k-point for the optics, 72 empty bands): 34 s on 16 vCPUs (AMD EPYC).", "Together these used 48 vCPU-minutes."]}}